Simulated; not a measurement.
{"formula": "AlTa7N8", "space_group": "Fm-3m", "property": "surface energy and work function", "of": {"face": "(1 1 0)", "termination": "half a plane of Ta, with 2 N at 0.13 Å beneath it as cut"}, "method": {"name": "r²SCAN on a slab", "program": "dft", "known_error": "In our r²SCAN tests, work functions were 0.2 eV too low on average and up to 0.7 (37 faces of 16 crystals), and five elements' mean surface energies within 21% of measurement; compounds' are untested."}, "notes": ["The surface stress is rough: in our test on one face of a metal, it went from 0.8 to 1.9 N/m with the mesh and the thickness.", "The cut leaves half of one plane on each side, and a face that ends in a whole plane can have very different values.", "The cut breaks 37.2 Ta–N (2.18 to 2.37 Å), 33.5 Ta–Ta (3.08 Å) and 11.2 Al–Ta (3.08 Å) bonds per nm², for the two new faces together.", "The slab is bare and stoichiometric. A learned potential (PET-OMat) chose its cut and starting positions, from which r²SCAN relaxed it, with its middle held. A reconstruction may have been missed, and no other thickness was tried.", "The values leave out spin–orbit coupling."], "caution": "Some of these results are doubtful; see the notes after them.", "structure": {"cell": {"a": 8.722}, "sites": [["Al", "4a", 0, 0, 0], ["Ta", "4b", 0.5, 0.5, 0.5], ["Ta", "24d", 0, 0.25, 0.25], ["N", "8c", 0.25, 0.25, 0.25], ["N", "24e", 0.2285, 0, 0]], "relaxed_in": "r²SCAN", "starting_structure": "an ordered model of a disordered alloy, made by putting other elements into a structure from the Materials Project or the Crystallography Open Database and relaxing it with the learned potential PET-OMat", "slab": {"atoms": 64, "thickness_A": 12.3, "surface_cell": {"a": 6.17, "b": 8.72, "gamma": 90.0}}}, "values": {"surface_energy_J_per_m2": 1.9, "work_function_eV": 4.21, "tensile_surface_stress_averaged_over_directions_N_per_m": 2.8, "outer_atoms_move_out_from_slab_middle_A": {"Ta": -0.24}}, "ground_state": {"method": "r²SCAN", "program": "dft", "energy_above_hull_meV_per_atom": 373, "magnetic_order": "none"}, "notes_on_the_results": {"notes": ["Relaxing moves Al atoms by up to 1.3 Å, so the values are of a face that has rearranged, and may no longer end as it was cut.", "Relaxed in a learned potential, the crystal itself gains a little by distorting, which may have lowered this surface energy by up to 0.16 J/m²."]}, "run_times": {"this_property": ["The learned potential PET-OMat, first guess at the structure, which DFT may not use (16 atoms): 7 s on 4 vCPUs (Intel Xeon).", "The learned potential PET-OMat, screening and relaxations of candidate slabs, 4 runs (at most 112 atoms): from 45 s (1 face) to 3.0 min (7 faces) on 16 vCPUs, summing to 6.0 min.", "r²SCAN relaxation in a fixed cell, 5 runs (cell with vacuum): from 2.6 min (64 atoms, 30 k-points, 12 steps) to 15 min (96 atoms, 18 k-points, 27 steps) on 16 vCPUs, summing to 30 min.", "r²SCAN single point, 7 runs: from 54 s (16 atoms, 1,188 k-points) to 4.2 min (96 atoms, 36 k-points, cell with vacuum) on 16 vCPUs, summing to 17 min.", "r²SCAN single point (16 atoms, 1,386 k-points): 2.3 min on 4 vCPUs (AMD EPYC).", "Together these used 14 vCPU-hours.", "These runs were for 5 cuts of its faces together."]}}